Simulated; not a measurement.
{"formula": "Ca2Ag4Al5", "space_group": "Fmmm", "property": "Bader charges", "method": {"name": "r²SCAN, with Bader's analysis of the density", "program": "our DFT code", "known_error": "In our tests on over 100 crystals, our DFT code's and VASP's mean charges of an element differed by 0.01 e in the median, and by about 0.3 e at most, in perchlorates, where our DFT code's match a calculation with all the electrons."}, "notes": ["Sites are numbered by element in the order of the structure's list, and are given only where an element's atoms differ by 0.05 e or more.", "A Bader charge is not an oxidation state: in a salt it's usually smaller, and in an alloy it also counts how the atoms share the space.", "Our own script averages the atoms' charges, and gives any maximum of the density on a bond between two like atoms of a non-metal or metalloid to those atoms.", "Electrons between the atoms, as in an electride, count as an atom's unless the density has a maximum there."], "structure": {"cell": {"a": 5.46, "b": 9.471, "c": 17.239}, "sites": [["Ca", "8i", 0, 0, 0.379], ["Ag", "16m", 0, 0.1634, 0.1297], ["Al", "4a", 0, 0, 0], ["Al", "8e", 0.25, 0.25, 0], ["Al", "8f", 0.25, 0.25, 0.25]], "relaxed_in": "r²SCAN", "starting_structure": "a calculated one from the Alexandria database"}, "values": {"mean_charges_e": {"Ca": 1.4, "Ag": -1.41, "Al": 0.57}, "charges_of_unlike_sites_e": {"Al1": 0.41, "Al2": 0.28, "Al3": 0.93}, "mean_basin_volumes_Å3": {"Ca": 14.6, "Ag": 27.4, "Al": 16.8}}, "ground_state": {"method": "r²SCAN", "program": "our DFT code", "energy_above_hull_meV_per_atom": 55, "magnetic_order": "none"}, "run_times": {"this_property": ["Our DFT code, r²SCAN single point with Bader charges (11 atoms, 405 k-points): 38 s on 4 vCPUs (AMD EPYC)."]}}